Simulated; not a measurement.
{"material": "amorphous Sm₀.₉Ti₀.₁O₁.₅₅ on Si", "family": "amorphous insulators on silicon, germanium and other cubic channels", "design": {"channel": "Si", "host": "Sm", "guest": "Ti", "share": 0.1, "nitrogen": 0}, "what": "one periodic stack of partly crystallised Sm₀.₉Ti₀.₁O₁.₅₅ and Si(001), with two interfaces", "formula": "Sm36Ti4O78Si88", "method": "A stack is periodic, with two abrupt interfaces on Si(001), and has no native oxide, interlayer, hydrogen or fixed charge. The insulator has just enough extra anions to take the electrons of the faces' cut bonds. The insulator was melted and quenched between the faces by the learned potential PET-MAD, with every mass set to 25 u, under restraints that keep the channel whole, its back bonds free of anions, the anions apart and the film unpolarised. Then r²SCAN relaxed it for up to about eight steps at one k-point, with the channel's inner planes held, and lined up the two sides by the potentials at their atoms. The insulator's edges are medians over 6 cells of the glass alone, which PET-MAD quenched and r²SCAN relaxed. They are from PBE0 with 1/ε∞ of exact exchange, in one snapshot of PET-MAD's zero-point and 300 K vibrations. The channel's edges are HSE06's at r²SCAN's lattice, with the valence edge raised as spin–orbit coupling raises r²SCAN's. The code is our DFT code, but for the channel's lattice and spin–orbit shift and the glass's ε∞, which are VASP's.", "check_against_measurements": {"summary": "This method failed its check, against internal photoemission from one group on 12 channels and photoemission from seven groups on silicon. Between channels, a change in the insulator's conduction edge over the channel's valence edge was 0.68 eV off (root mean square), where 0.5 was allowed and predicting no change gives 0.70. A change of insulator was 0.69 eV off for electrons, against 0.64, and 0.87 for holes, against 0.92. Without silica, both were about twice as far off as predicting no change. Against internal photoemission, the conduction edges of insulators other than silica lay 0.5 eV too low on silicon, on average, and 0.5 eV too high on germanium. Barriers for holes were 0.7 eV too high on average, and Al₂O₃'s and HfO₂'s on silicon 0.9 to 2.3 eV too high. Nine of the alloy channels weren't compared, SiGe among them. The channel's gap, which the barrier for electrons subtracts, is unchecked, as are the density, the permittivity and the bonds.", "properties": {}}, "known_limit": "Where our DFT code holds a lanthanide's 4f shell in the core, it uses pslibrary's PAW files with an added f projector. That projector was set by agreement with VASP, so a repeat in VASP isn't wholly independent.", "caveats": ["The potential feels no long-range field, and it sets where the ions near the interface end up, and so the interface's dipole. Melting eight pairs again in r²SCAN moved their mean barriers by up to 0.7 eV, and the standard errors leave that out.", "A stack has a gap if r²SCAN gives it over 0.3 eV at its one k-point. The others are averaged in, and the mean is unsound if they are the majority.", "The learned potential treated Sm as Y. DFT has Sm with its 4f shell in the core, so the edges leave out any 4f levels.", "By our own rule, a cell is partly crystallised if its cations' strongest Bragg peak is over half a perfect crystal's. Glassy ones have 0.15 to 0.4 of it, and some lie between.", "The hybrid's gaps of these glasses can miss those of real films by about 2 eV either way. Silica's is 9.9 eV against a measured 8.9 (Afanas'ev and Stesmans, 2000)."], "this_stack": {"electron_barrier_ev": 1.243, "hole_barrier_ev": 3.046, "r2scan_gap_at_one_k_point_ev": 1.068}, "mean_of_all_stacks": {"electron_barrier_ev": 1.658, "hole_barrier_ev": 2.634, "percent_with_a_gap": 100.0}, "partly_crystallised": true, "strongest_bragg_peak_of_the_cations": 0.676, "mean_atom_of_the_channel_faces": {"bonds_to_insulator_anions": 2.062, "bonds_to_insulator_cations": 0.0, "bonds_along_the_face": 0.0, "share_with_under_four_bonds": 0.0}, "largest_force_left_ev_angstrom": 0.302, "quench_ps": 13.8, "structure_from_learned_potential": {"lattice_angstrom": [[10.88, 0.0, 0.0], [0.0, 10.88, 0.0], [0.0, 0.0, 30.155]], "sites_fractional": [["Si", 0.0097, 0.0198, 0.4538], ["Si", 0.2264, 0.22, 0.4496], ["Si", 0.9812, 0.4944, 0.4505], ["Si", 0.2485, 0.787, 0.4468], ["Si", 0.4809, 0.9706, 0.4523], ["Si", 0.7659, 0.2881, 0.4742], ["Si", 0.4973, 0.5364, 0.4515], ["Si", 0.7258, 0.7302, 0.449], ["Si", 0.1214, 0.3737, 0.4083], ["Si", 0.3751, 0.1183, 0.4063], ["Si", 0.1118, 0.889, 0.4023], ["Si", 0.362, 0.6382, 0.4047], ["Si", 0.6154, 0.37, 0.4149], ["Si", 0.8611, 0.1347, 0.4128], ["Si", 0.6212, 0.8724, 0.4051], ["Si", 0.8718, 0.6278, 0.4044], ["Si", 0.9936, 0.2465, 0.3631], ["Si", 0.2499, 0.0011, 0.3592], ["Si", 0.9977, 0.7507, 0.36], ["Si", 0.2468, 0.498, 0.362], ["Si", 0.5002, 0.2503, 0.3634], ["Si", 0.7521, 0.0034, 0.3632], ["Si", 0.4978, 0.7496, 0.3594], ["Si", 0.7421, 0.4936, 0.3634], ["Si", 0.125, 0.125, 0.3157], ["Si", 0.375, 0.375, 0.3157], ["Si", 0.125, 0.625, 0.3157], ["Si", 0.375, 0.875, 0.3157], ["Si", 0.625, 0.125, 0.3157], ["Si", 0.875, 0.375, 0.3157], ["Si", 0.625, 0.625, 0.3157], ["Si", 0.875, 0.875, 0.3157], ["Si", 0.0, 0.0, 0.2706], ["Si", 0.25, 0.25, 0.2706], ["Si", 0.0, 0.5, 0.2706], ["Si", 0.25, 0.75, 0.2706], ["Si", 0.5, 0.0, 0.2706], ["Si", 0.75, 0.25, 0.2706], ["Si", 0.5, 0.5, 0.2706], ["Si", 0.75, 0.75, 0.2706], ["Si", 0.125, 0.375, 0.2255], ["Si", 0.375, 0.125, 0.2255], ["Si", 0.125, 0.875, 0.2255], ["Si", 0.375, 0.625, 0.2255], ["Si", 0.625, 0.375, 0.2255], ["Si", 0.875, 0.125, 0.2255], ["Si", 0.625, 0.875, 0.2255], ["Si", 0.875, 0.625, 0.2255], ["Si", 0.0, 0.25, 0.1804], ["Si", 0.25, 0.0, 0.1804], ["Si", 0.0, 0.75, 0.1804], ["Si", 0.25, 0.5, 0.1804], ["Si", 0.5, 0.25, 0.1804], ["Si", 0.75, 0.0, 0.1804], ["Si", 0.5, 0.75, 0.1804], ["Si", 0.75, 0.5, 0.1804], ["Si", 0.125, 0.125, 0.1353], ["Si", 0.375, 0.375, 0.1353], ["Si", 0.125, 0.625, 0.1353], ["Si", 0.375, 0.875, 0.1353], ["Si", 0.625, 0.125, 0.1353], ["Si", 0.875, 0.375, 0.1353], ["Si", 0.625, 0.625, 0.1353], ["Si", 0.875, 0.875, 0.1353], ["Si", 0.008, 0.9954, 0.0909], ["Si", 0.2453, 0.2548, 0.0893], ["Si", 0.9978, 0.5077, 0.0878], ["Si", 0.2528, 0.7446, 0.0903], ["Si", 0.5005, 0.0051, 0.0905], ["Si", 0.7514, 0.2452, 0.0904], ["Si", 0.5102, 0.4918, 0.0906], ["Si", 0.7522, 0.7475, 0.0871], ["Si", 0.1384, 0.3985, 0.0435], ["Si", 0.3709, 0.1268, 0.0452], ["Si", 0.1295, 0.8689, 0.0441], ["Si", 0.3896, 0.622, 0.0484], ["Si", 0.6274, 0.3623, 0.0423], ["Si", 0.8923, 0.1307, 0.0484], ["Si", 0.6361, 0.8926, 0.0457], ["Si", 0.8719, 0.62, 0.0361], ["Si", 0.0055, 0.2732, 0.0054], ["Si", 0.2808, 0.9722, 0.0013], ["Si", 0.9837, 0.7766, 0.9954], ["Si", 0.2903, 0.5, 0.995], ["Si", 0.4705, 0.2647, 0.9977], ["Si", 0.7873, 0.9994, 0.0003], ["Si", 0.5006, 0.7665, 0.008], ["Si", 0.7724, 0.4501, 0.9931], ["Sm", 0.9714, 0.4816, 0.7246], ["O", 0.3516, 0.6525, 0.6158], ["Ti", 0.4719, 0.1594, 0.6774], ["Ti", 0.2231, 0.9548, 0.7328], ["O", 0.6768, 0.5419, 0.6753], ["O", 0.3074, 0.1815, 0.6684], ["Sm", 0.1724, 0.2298, 0.6139], ["Sm", 0.7801, 0.1233, 0.819], ["Sm", 0.2953, 0.7163, 0.5493], ["O", 0.0577, 0.9538, 0.7199], ["O", 0.3715, 0.3741, 0.9808], ["O", 0.6977, 0.4618, 0.9466], ["O", 0.3596, 0.8801, 0.4676], ["O", 0.622, 0.6227, 0.4643], ["O", 0.7658, 0.7729, 0.4989], ["O", 0.8788, 0.8842, 0.9873], ["Sm", 0.3392, 0.669, 0.7328], ["O", 0.8231, 0.2804, 0.8719], ["O", 0.6131, 0.7458, 0.5908], ["O", 0.1565, 0.8032, 0.8667], ["O", 0.1751, 0.7445, 0.4909], ["O", 0.8463, 0.2062, 0.5108], ["O", 0.0404, 0.7556, 0.9463], ["O", 0.8382, 0.6127, 0.8749], ["O", 0.1566, 0.0798, 0.5694], ["O", 0.2507, 0.1021, 0.7606], ["Ti", 0.644, 0.6368, 0.7297], ["O", 0.0427, 0.4094, 0.6551], ["Sm", 0.805, 0.4625, 0.8291], ["O", 0.5038, 0.6954, 0.6877], ["O", 0.2329, 0.8548, 0.7808], ["Sm", 0.6391, 0.5792, 0.5418], ["O", 0.4993, 0.1926, 0.9508], ["Sm", 0.9718, 0.7425, 0.5313], ["O", 0.3733, 0.8871, 0.5717], ["Sm", 0.9172, 0.7973, 0.8822], ["Sm", 0.1202, 0.6592, 0.8132], ["O", 0.722, 0.8299, 0.8949], ["Sm", 0.4083, 0.8357, 0.8232], ["O", 0.083, 0.3099, 0.7376], ["Sm", 0.2582, 0.7783, 0.9272], ["O", 0.4355, 0.5441, 0.5027], ["O", 0.0002, 0.2778, 0.5804], ["Sm", 0.9415, 0.0779, 0.5622], ["O", 0.247, 0.9991, 0.9494], ["Sm", 0.483, 0.5161, 0.6494], ["O", 0.5174, 0.4974, 0.7468], ["O", 0.8283, 0.59, 0.5672], ["O", 0.6963, 0.2945, 0.7933], ["Sm", 0.9534, 0.7842, 0.7322], ["O", 0.6189, 0.1048, 0.866], ["O", 0.076, 0.2061, 0.9648], ["Sm", 0.4234, 0.1522, 0.8077], ["Sm", 0.0998, 0.3004, 0.8112], ["Sm", 0.2767, 0.3189, 0.7234], ["O", 0.5622, 0.2877, 0.6561], ["Sm", 0.8982, 0.4066, 0.5431], ["O", 0.2963, 0.2547, 0.4954], ["Sm", 0.6578, 0.6371, 0.9072], ["O", 0.87, 0.3964, 0.4633], ["O", 0.7531, 0.067, 0.9536], ["O", 0.2965, 0.3419, 0.7938], ["O", 0.7894, 0.3547, 0.6068], ["O", 0.5076, 0.9819, 0.7887], ["Sm", 0.937, 0.1622, 0.9138], ["Sm", 0.6312, 0.2516, 0.5824], ["Sm", 0.1122, 0.9942, 0.8329], ["O", 0.4264, 0.2009, 0.5732], ["O", 0.5719, 0.7115, 0.9665], ["Sm", 0.6126, 0.2954, 0.8967], ["O", 0.1148, 0.6432, 0.7414], ["Ti", 0.9159, 0.3041, 0.6414], ["O", 0.4451, 0.8167, 0.892], ["O", 0.4284, 0.2906, 0.8659], ["O", 0.5328, 0.001, 0.673], ["Sm", 0.3727, 0.3815, 0.5446], ["O", 0.1275, 0.1129, 0.4662], ["O", 0.8657, 0.8519, 0.5821], ["O", 0.2644, 0.5856, 0.9526], ["O", 0.9695, 0.7931, 0.8051], ["O", 0.7302, 0.0785, 0.5789], ["O", 0.5538, 0.7414, 0.7698], ["O", 0.7759, 0.5374, 0.7569], ["O", 0.9713, 0.9534, 0.5006], ["Sm", 0.4448, 0.4678, 0.8166], ["O", 0.6071, 0.4878, 0.8594], ["Sm", 0.5951, 0.9605, 0.9149], ["O", 0.2394, 0.4162, 0.5932], ["Sm", 0.9527, 0.1348, 0.7249], ["O", 0.9597, 0.6475, 0.6733], ["O", 0.3128, 0.0403, 0.8539], ["Sm", 0.1589, 0.5704, 0.6347], ["O", 0.887, 0.3508, 0.9824], ["O", 0.9358, 0.0015, 0.8723], ["O", 0.7504, 0.7715, 0.7094], ["O", 0.9837, 0.1391, 0.797], ["O", 0.8486, 0.3112, 0.7008], ["Sm", 0.4446, 0.8297, 0.6369], ["Sm", 0.3316, 0.0581, 0.5364], ["O", 0.3079, 0.8555, 0.6939], ["Sm", 0.7991, 0.689, 0.6322], ["O", 0.1171, 0.6896, 0.5784], ["Sm", 0.6231, 0.924, 0.7351], ["O", 0.6888, 0.3695, 0.516], ["O", 0.5339, 0.4539, 0.5825], ["O", 0.0116, 0.5448, 0.5001], ["O", 0.7812, 0.0391, 0.7498], ["O", 0.9837, 0.1495, 0.65], ["O", 0.5349, 0.0072, 0.5008], ["O", 0.3851, 0.8594, 0.9899], ["O", 0.3016, 0.5015, 0.6902], ["Sm", 0.6598, 0.3545, 0.7259], ["O", 0.0059, 0.4767, 0.8066], ["Sm", 0.2879, 0.1726, 0.9097], ["Sm", 0.6835, 0.9056, 0.5509], ["O", 0.3302, 0.6317, 0.8084], ["O", 0.1174, 0.1918, 0.8738], ["O", 0.4806, 0.2185, 0.7339]]}, "structure_after_r2scan": {"lattice_angstrom": [[10.88, 0.0, 0.0], [0.0, 10.88, 0.0], [0.0, 0.0, 30.155]], "sites_fractional": [["Si", 0.0051, 0.0186, 0.4495], ["Si", 0.2207, 0.2177, 0.4456], ["Si", 0.9829, 0.4849, 0.4472], ["Si", 0.2483, 0.7933, 0.4425], ["Si", 0.4804, 0.9793, 0.4471], ["Si", 0.7611, 0.2853, 0.4669], ["Si", 0.4882, 0.5364, 0.4486], ["Si", 0.7179, 0.7293, 0.4473], ["Si", 0.1227, 0.3734, 0.4047], ["Si", 0.3714, 0.1218, 0.4029], ["Si", 0.1083, 0.8899, 0.3993], ["Si", 0.3579, 0.6404, 0.4024], ["Si", 0.6104, 0.3727, 0.4141], ["Si", 0.8576, 0.1375, 0.4111], ["Si", 0.6224, 0.8761, 0.4031], ["Si", 0.868, 0.6244, 0.4052], ["Si", 0.9929, 0.2449, 0.3615], ["Si", 0.2489, 0.0001, 0.3573], ["Si", 0.995, 0.7466, 0.3596], ["Si", 0.2475, 0.4983, 0.36], ["Si", 0.5006, 0.2514, 0.3619], ["Si", 0.7538, 0.0046, 0.3617], ["Si", 0.4983, 0.7503, 0.3587], ["Si", 0.7399, 0.4927, 0.3628], ["Si", 0.125, 0.125, 0.3157], ["Si", 0.375, 0.375, 0.3157], ["Si", 0.125, 0.625, 0.3157], ["Si", 0.375, 0.875, 0.3157], ["Si", 0.625, 0.125, 0.3157], ["Si", 0.875, 0.375, 0.3157], ["Si", 0.625, 0.625, 0.3157], ["Si", 0.875, 0.875, 0.3157], ["Si", 0.0, 0.0, 0.2706], ["Si", 0.25, 0.25, 0.2706], ["Si", 0.0, 0.5, 0.2706], ["Si", 0.25, 0.75, 0.2706], ["Si", 0.5, 0.0, 0.2706], ["Si", 0.75, 0.25, 0.2706], ["Si", 0.5, 0.5, 0.2706], ["Si", 0.75, 0.75, 0.2706], ["Si", 0.125, 0.375, 0.2255], ["Si", 0.375, 0.125, 0.2255], ["Si", 0.125, 0.875, 0.2255], ["Si", 0.375, 0.625, 0.2255], ["Si", 0.625, 0.375, 0.2255], ["Si", 0.875, 0.125, 0.2255], ["Si", 0.625, 0.875, 0.2255], ["Si", 0.875, 0.625, 0.2255], ["Si", 0.0, 0.25, 0.1804], ["Si", 0.25, 0.0, 0.1804], ["Si", 0.0, 0.75, 0.1804], ["Si", 0.25, 0.5, 0.1804], ["Si", 0.5, 0.25, 0.1804], ["Si", 0.75, 0.0, 0.1804], ["Si", 0.5, 0.75, 0.1804], ["Si", 0.75, 0.5, 0.1804], ["Si", 0.125, 0.125, 0.1353], ["Si", 0.375, 0.375, 0.1353], ["Si", 0.125, 0.625, 0.1353], ["Si", 0.375, 0.875, 0.1353], ["Si", 0.625, 0.125, 0.1353], ["Si", 0.875, 0.375, 0.1353], ["Si", 0.625, 0.625, 0.1353], ["Si", 0.875, 0.875, 0.1353], ["Si", 0.0084, 0.9955, 0.0911], ["Si", 0.245, 0.2541, 0.0909], ["Si", 0.9979, 0.5073, 0.0889], ["Si", 0.2547, 0.742, 0.0908], ["Si", 0.5005, 0.0047, 0.0922], ["Si", 0.7543, 0.243, 0.0905], ["Si", 0.5104, 0.4915, 0.0907], ["Si", 0.7532, 0.7468, 0.0888], ["Si", 0.1394, 0.3974, 0.0459], ["Si", 0.3678, 0.1238, 0.0482], ["Si", 0.1301, 0.8657, 0.0459], ["Si", 0.3911, 0.6218, 0.0479], ["Si", 0.6291, 0.3605, 0.0436], ["Si", 0.8969, 0.1314, 0.0473], ["Si", 0.6404, 0.8957, 0.0492], ["Si", 0.8702, 0.6195, 0.0383], ["Si", 0.0101, 0.2781, 0.0049], ["Si", 0.2806, 0.9687, 0.0039], ["Si", 0.9828, 0.7726, 0.9987], ["Si", 0.2899, 0.4914, 0.9975], ["Si", 0.4709, 0.258, 0.0021], ["Si", 0.7896, 0.9961, 0.0021], ["Si", 0.5067, 0.7719, 0.0117], ["Si", 0.7733, 0.4522, 0.9954], ["Sm", 0.9627, 0.4742, 0.722], ["O", 0.3461, 0.6423, 0.6118], ["Ti", 0.465, 0.1307, 0.6733], ["Ti", 0.2352, 0.9625, 0.7332], ["O", 0.6775, 0.5226, 0.6755], ["O", 0.2946, 0.1312, 0.6747], ["Sm", 0.1632, 0.1956, 0.617], ["Sm", 0.7649, 0.0832, 0.8211], ["Sm", 0.3047, 0.7023, 0.5422], ["O", 0.0755, 0.9493, 0.7154], ["O", 0.3744, 0.3676, 0.9841], ["O", 0.6976, 0.4683, 0.9497], ["O", 0.362, 0.8847, 0.4626], ["O", 0.6089, 0.6268, 0.4607], ["O", 0.7535, 0.767, 0.4982], ["O", 0.8813, 0.8821, 0.9866], ["Sm", 0.3377, 0.6669, 0.734], ["O", 0.814, 0.2684, 0.8727], ["O", 0.6115, 0.7298, 0.5921], ["O", 0.1563, 0.7977, 0.8697], ["O", 0.1741, 0.7564, 0.4873], ["O", 0.7955, 0.1922, 0.5091], ["O", 0.04, 0.7416, 0.9505], ["O", 0.8362, 0.6099, 0.8739], ["O", 0.1498, 0.0446, 0.57], ["O", 0.2392, 0.0947, 0.7711], ["Ti", 0.6427, 0.6185, 0.7265], ["O", 0.0071, 0.4054, 0.648], ["Sm", 0.803, 0.4488, 0.8312], ["O", 0.5081, 0.6839, 0.6855], ["O", 0.2378, 0.8499, 0.7794], ["Sm", 0.6386, 0.5719, 0.5388], ["O", 0.4977, 0.1809, 0.9564], ["Sm", 0.9716, 0.7378, 0.5256], ["O", 0.4068, 0.8748, 0.5614], ["Sm", 0.917, 0.7948, 0.8868], ["Sm", 0.1129, 0.6451, 0.8161], ["O", 0.715, 0.836, 0.893], ["Sm", 0.4142, 0.8259, 0.8261], ["O", 0.0914, 0.3027, 0.7309], ["Sm", 0.2567, 0.7653, 0.9312], ["O", 0.4245, 0.5395, 0.4994], ["O", 0.9928, 0.2527, 0.5768], ["Sm", 0.926, 0.0521, 0.5629], ["O", 0.2392, 0.9907, 0.9526], ["Sm", 0.4797, 0.5005, 0.6475], ["O", 0.497, 0.4729, 0.7407], ["O", 0.835, 0.5845, 0.5655], ["O", 0.6481, 0.2635, 0.7978], ["Sm", 0.9514, 0.7912, 0.7337], ["O", 0.6048, 0.0993, 0.8727], ["O", 0.0866, 0.2209, 0.9634], ["Sm", 0.4466, 0.1446, 0.8129], ["Sm", 0.1088, 0.2847, 0.808], ["Sm", 0.2945, 0.3139, 0.7197], ["O", 0.5164, 0.2863, 0.6597], ["Sm", 0.9022, 0.3987, 0.5407], ["O", 0.289, 0.249, 0.492], ["Sm", 0.6436, 0.6423, 0.9066], ["O", 0.891, 0.3695, 0.4617], ["O", 0.7495, 0.0619, 0.9558], ["O", 0.3104, 0.3256, 0.7911], ["O", 0.7731, 0.3338, 0.6015], ["O", 0.5516, 0.9665, 0.7985], ["Sm", 0.9339, 0.1571, 0.9154], ["Sm", 0.6278, 0.2355, 0.5634], ["Sm", 0.1174, 0.9839, 0.8317], ["O", 0.4096, 0.1854, 0.5704], ["O", 0.5868, 0.7292, 0.9703], ["Sm", 0.6103, 0.2915, 0.902], ["O", 0.1057, 0.6406, 0.7435], ["Ti", 0.8969, 0.2862, 0.6379], ["O", 0.4506, 0.7758, 0.895], ["O", 0.419, 0.2904, 0.871], ["O", 0.5514, 0.9906, 0.6613], ["Sm", 0.3526, 0.3742, 0.5451], ["O", 0.1224, 0.1111, 0.4638], ["O", 0.8648, 0.8466, 0.5802], ["O", 0.2573, 0.5654, 0.9531], ["O", 0.9742, 0.8001, 0.8076], ["O", 0.7154, 0.0589, 0.5801], ["O", 0.542, 0.7191, 0.7684], ["O", 0.76, 0.5119, 0.7581], ["O", 0.964, 0.9489, 0.4951], ["Sm", 0.449, 0.4604, 0.8161], ["O", 0.6076, 0.4786, 0.8617], ["Sm", 0.5787, 0.9537, 0.9227], ["O", 0.2267, 0.3914, 0.5991], ["Sm", 0.9522, 0.1216, 0.7232], ["O", 0.966, 0.6465, 0.6723], ["O", 0.3304, 0.0201, 0.8594], ["Sm", 0.1464, 0.5648, 0.6333], ["O", 0.8896, 0.3557, 0.9834], ["O", 0.9259, 0.9985, 0.8711], ["O", 0.747, 0.7511, 0.7103], ["O", 0.9684, 0.1383, 0.7966], ["O", 0.8373, 0.2896, 0.6984], ["Sm", 0.4449, 0.8195, 0.6341], ["Sm", 0.3159, 0.0455, 0.5288], ["O", 0.3442, 0.8684, 0.7005], ["Sm", 0.8029, 0.6941, 0.6292], ["O", 0.1204, 0.6817, 0.5728], ["Sm", 0.6118, 0.9095, 0.7319], ["O", 0.6966, 0.389, 0.5076], ["O", 0.5282, 0.4374, 0.5774], ["O", 0.0198, 0.5366, 0.4959], ["O", 0.7934, 0.9991, 0.7472], ["O", 0.9699, 0.1301, 0.6458], ["O", 0.5332, 0.0236, 0.4951], ["O", 0.3946, 0.8662, 0.9912], ["O", 0.2877, 0.5026, 0.6883], ["Sm", 0.6449, 0.3265, 0.7263], ["O", 0.0034, 0.4615, 0.8044], ["Sm", 0.2841, 0.1723, 0.915], ["Sm", 0.6472, 0.8991, 0.5473], ["O", 0.3236, 0.622, 0.8103], ["O", 0.1179, 0.176, 0.873], ["O", 0.4938, 0.155, 0.7313]]}, "definitions": "The barrier for holes is the channel's valence edge less the insulator's, and that for electrons is the insulator's conduction edge less the channel's. By our own rule, the glass's valence edge passes over one filled level for every 20 anions, which in oxides usually puts it 0.2 to 0.7 eV under the highest, and with nitrogen can put it further. Its conduction edge passes over up to as many empty levels that are spread over fewer than ten atoms.", "run_times": ["r²SCAN and HSE06 on the channel's crystal in our DFT code (8 atoms): 26 s on 16 vCPUs (Intel Xeon).", "melt, quench and vibrations of the glass with PET-MAD, 6 runs (97 atoms): 1,879 to 2,250 s each on 4 vCPUs (AMD EPYC).", "r²SCAN relaxation of the glass in our DFT code, 6 runs (97 atoms): 173 to 703 s each on 16 vCPUs (AMD EPYC, Intel Xeon).", "levels of the glass in our DFT code, once with HSE06 and twice with dielectric-dependent PBE0, 6 runs (97 atoms): 333 to 604 s each on 16 vCPUs (AMD EPYC, Intel Xeon).", "melt and quench of the insulator on the channel with PET-MAD, 10 runs (206 atoms): 610 to 1,361 s each on 16 vCPUs (AMD EPYC, Intel Xeon).", "r²SCAN relaxation of the stack in our DFT code, 10 runs (206 atoms): 108 to 356 s each on 16 vCPUs (AMD EPYC, Intel Xeon)."]}